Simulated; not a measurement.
{"formula": "KTa5O13", "space_group": "Pbcm", "property": "relaxed structure and formation energy", "method": {"name": "r²SCAN", "program": "dft", "known_error": "On oxides and halides in our tests, it missed measured formation enthalpies by 0.07 eV per atom and volumes by 1% on average. Its competing phases and elements may have used any of our builds. Put on one zero, their energies agreed within 0.13 meV per atom in nine of ten, but about one magnetic run in fifty ended in another state."}, "notes": ["A learned potential took the relaxation's first steps, and DFT finished it. No distortion of lower symmetry was looked for, except any that an order of spins or orbitals brings, so the crystal may be unstable against one.", "The values with spin–orbit coupling rest on a further run, with no atom moved. All the others leave it out.", "The hull is built from a list of measured and predicted phases of these elements, in the same method. Most of those were relaxed by a learned potential and then loosely by DFT, which in a few left the potential's cell as it was.", "In our tests the cohesive energies of 22 transition metals missed by 0.4 eV per atom on average, and a compound carries its elements' errors in proportion.", "A label such as Ta1 counts that element's sites, in the structure's order.", "The formation energy is relative to bcc K, bcc Ta and O₂ molecules.", "Our list of phases has no other structure of this formula, so none was compared.", "In a wide-gap oxide of Ti, V, Nb, Ta, Mo or W, the gap in r²SCAN is typically 0 to 15% below the measured edge of absorption, by our tests."], "structure": {"cell": {"a": 5.668, "b": 10.733, "c": 16.846}, "sites": [["K", "4d", 0.2042, 0.1741, 0.25], ["Ta", "4c", 0.3337, 0.25, 0], ["Ta", "8e", 0.1616, 0.5632, 0.0762], ["Ta", "8e", 0.3445, 0.6336, 0.637], ["O", "4d", 0.3672, 0.8461, 0.25], ["O", "8e", 0.0892, 0.5165, 0.6372], ["O", "8e", 0.1289, 0.106, 0.5036], ["O", "8e", 0.1314, 0.7185, 0.1259], ["O", "8e", 0.3621, 0.625, 0.5127], ["O", "8e", 0.4002, 0.2471, 0.1115], ["O", "8e", 0.4089, 0.0041, 0.6355]], "relaxed_in": "r²SCAN", "before_relaxation": {"source": "a measured one from the Crystallography Open Database", "space_group": "Pbcm", "cell": {"a": 5.653, "b": 10.708, "c": 16.799}, "sites": [["K", "4d", 0.2056, 0.1744, 0.25], ["Ta", "4c", 0.3349, 0.25, 0], ["Ta", "8e", 0.1615, 0.5622, 0.0765], ["Ta", "8e", 0.3431, 0.6341, 0.637], ["O", "4d", 0.369, 0.846, 0.25], ["O", "8e", 0.09, 0.516, 0.638], ["O", "8e", 0.124, 0.104, 0.504], ["O", "8e", 0.127, 0.718, 0.126], ["O", "8e", 0.366, 0.627, 0.512], ["O", "8e", 0.394, 0.249, 0.111], ["O", "8e", 0.408, 0.004, 0.636]]}}, "values": {"formation_energy_eV_per_atom": -3.068, "energy_above_hull_meV_per_atom": 0, "cohesive_energy_eV_per_atom": 7.15, "band_gap_eV": 3.74, "gap_is_direct": false, "least_direct_gap_eV": 3.78, "density_g_per_cm3": 7.47, "volume_Å3_per_atom": 13.48, "magnetic_order": "none", "formation_energy_with_spin_orbit_eV_per_atom": -3.064, "band_gap_with_spin_orbit_eV": 3.7, "least_direct_gap_with_spin_orbit_eV": 3.73, "dimensions_of_bonding": 3, "is_polar": false, "nearest_neighbours_Å": {"Ta–O": 1.87, "K–O": 2.7}, "neighbours": {"K": "9 O (7 at 2.70 to 3.05 and 2 at 3.49 Å) [2 more O at 3.64 to 3.73 Å]", "Ta1": "6 O (2 at 1.92, 2 at 1.93 and 2 at 2.20 Å) [TaO₆ octahedron, uneven bonds, angles 76 to 106°]", "Ta2": "6 O at 1.87 to 2.20 Å [TaO₆ octahedron, uneven bonds, angles 77 to 100°]", "Ta3": "6 O at 1.92 to 2.10 Å [TaO₆ octahedron, angles 77 to 97°]", "O1 and O2": "2 Ta at 1.92 to 1.95 Å (147 to 165° apart) and 1 K at 2.87 to 3.05 Å", "O3": "3 Ta (1 at 1.93, 1 at 2.17 and 1 at 2.20 Å)", "O4 and O6": "2 Ta at 1.87 to 2.00 Å (110 to 134° apart) and 1 K at 2.70 to 2.87 Å", "O5": "3 Ta (1 at 1.99, 1 at 2.10 and 1 at 2.20 Å)", "O7": "2 Ta at 1.87 and 1.97 Å (144° apart) and 1 K at 3.49 Å"}, "shortest_distances_of_other_pairs_Å": {"Ta–Ta": 3.2, "K–Ta": 3.78}, "lowest_mixture_of_other_formulas": [{"formula": "Ta2O5", "space_group": "C2/c", "share_of_atoms": 0.553, "formation_energy_eV_per_atom": -3.09, "structure_is_by_analogy": true}, {"formula": "K2Ta4O11", "space_group": "R-3c", "share_of_atoms": 0.447, "formation_energy_eV_per_atom": -3.022, "structure_is_from": "the Materials Project"}], "energy_above_that_mixture_meV_per_atom": -8}, "measured": ["Measured at an unlisted temperature: a = 5.653 Å, b = 10.708 Å and c = 16.799 Å (Awadalla and Gatehouse, Journal of Solid State Chemistry 24, 183, 1978; COD 1534191). The relaxed volume is 0.8% larger. In the measured cell, the relaxed fractional coordinates put every atom within 0.05 Å of its measured place.", "Measured: volume 13.38 Å³/atom (diffraction)."], "notes_on_the_results": {"notes": ["Through its 6 O, Ta1 shares edges with 2 Ta, and corners with 6 Ta (Ta–O–Ta 125 to 129°). Through its 6 O, Ta2 shares an edge with 1 Ta, and corners with 7 Ta (Ta–O–Ta 125 to 147°). Through its 6 O, Ta3 shares an edge with 1 Ta, and corners with 5 Ta (Ta–O–Ta 134 to 165°). That count leaves out K.", "The relaxed crystal is itself among the listed phases, one from the Materials Project, and the Materials Project or the COD lists a sample in its space group.", "No moments survive from a start with parallel spins.", "The band gap is indirect, from Γ to a point near k = (0.07, 0.37, 0). At their nearest, the two edges' k-points lie 0.23 Å⁻¹ apart. The least direct gap lies at Γ. Here k is in the reciprocal axes of the conventional cell."]}, "run_times": {"relaxation_and_ground_state": ["The learned potential PET-MAD, first guess at the structure, which DFT may not use (76 atoms): 78 s on 4 vCPUs (AMD EPYC).", "r²SCAN single point, 2 runs (76 atoms): 23 s (12 k-points, spin-polarised) and 58 s (48 k-points) on 16 vCPUs (Intel Xeon).", "r²SCAN single point (76 atoms, 6 k-points): 43 s on 4 vCPUs (Intel Xeon).", "r²SCAN relaxation (76 atoms, 12 k-points, 6 steps): 21 s on 16 vCPUs (AMD EPYC).", "r²SCAN single point with band energies, 3 runs (76 atoms, 12 k-points): from 17 s (bands at 7 k-points) to 2.0 min (bands at 40 k-points) on 16 vCPUs, summing to 2.6 min.", "r²SCAN+SOC single point with band energies (76 atoms, 6 k-points, bands at 14 k-points): 68 s on 16 vCPUs (AMD EPYC).", "Together these used 96 vCPU-minutes."]}}